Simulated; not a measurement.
{"formula": "NaAuF6", "space_group": "R-3", "property": "spin–orbit splittings at the band edges", "method": {"name": "r²SCAN with spin–orbit coupling", "program": "dft", "known_error": "In our tests on 11 semiconductors with no atom heavier than tellurium, r²SCAN's split-off energies were typically 5% under the measured ones (in Carrier and Wei, arXiv:cond-mat/0403409), while its gaps are usually too narrow, and its spin splittings have had only one test against measurement (Sakano et al., arXiv:1205.3005)."}, "notes": ["The bands, and so the gap, were made self-consistent with spin–orbit coupling, with no atom moved.", "The crystal has an inversion, which with time reversal keeps every level twofold, so no band's spins are split.", "Coordinates of k are in the reciprocal axes of the conventional cell.", "The remaining notes are on the crystal's structure and ground state.", "In our tests on compounds of Rh, Ir, Pd, Pt or Au with oxygen or a halogen, the gap in r²SCAN was typically 30 to 50% narrower than HSE06's, which may itself be too wide."], "caution": "Some of these results are doubtful; see the notes after them.", "structure": {"cell": {"a": 5.159, "c": 14.839}, "sites": [["Na", "3a", 0, 0, 0], ["Au", "3b", 0, 0, 0.5], ["F", "18f", 0.0113, 0.3055, 0.4248]], "relaxed_in": "r²SCAN", "starting_structure": "a calculated one from the Alexandria database"}, "values": {"r²SCAN_gap_without_the_coupling_eV": 2.89, "r²SCAN_gap_with_the_coupling_eV": 2.84, "valence_top_at": "near k = (0.13, 0.33, 1.04)", "conduction_bottom_at": "zone-boundary point k = (0, 0.5, 1)", "valence_spin_splitting_meV": 0, "valence_spin_splitting_coefficient_α_eV_Å": 0, "conduction_spin_splitting_meV": 0, "conduction_spin_splitting_coefficient_α_eV_Å": 0}, "ground_state": {"method": "r²SCAN", "program": "dft", "energy_above_hull_meV_per_atom": 0, "magnetic_order": "none"}, "notes_on_the_results": {"notes": ["Without the coupling, the valence edge at the zone-boundary point k = (0, 0.5, 1) has three levels within 498 meV. With it, the second pair of levels there lies 412 meV lower than the first, and the third 737 meV lower. The closest fit to one threefold level has a split-off energy of 452 meV, with the reverse of the coupling's sign in p orbitals. That doesn't count as a value, since levels so far apart may be unrelated, and fit by chance.", "Without the coupling, the conduction edge isn't a threefold level that lies clear of the other bands, so it gets no split-off energy."]}, "run_times": {"this_property": ["r²SCAN+SOC single point with band energies (8 atoms, 98 k-points, with a search for the band edges over many further k-points): 7 s on 16 vCPUs (Intel Xeon)."]}}